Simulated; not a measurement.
{"formula": "Ho7Rh3", "space_group": "P6_3mc", "property": "relaxed structure and formation energy", "method": {"name": "r²SCAN", "program": "our DFT code", "known_error": "On compounds of trivalent lanthanides with 4f in the core in our tests, it missed measured volumes by 1.5% and five formation enthalpies by 0.1 eV per atom on average. Its competing phases and elements may have used any of our builds. Put on one zero, their energies agreed within 0.13 meV per atom in nine of ten, but about one magnetic run in fifty ended in another state."}, "notes": ["A learned potential took the relaxation's first steps, and DFT finished it. No distortion of lower symmetry was looked for, except any that an order of spins or orbitals brings, so the crystal may be unstable against one.", "The hull is built from a list of measured and predicted phases of these elements, in the same method. Most of those were relaxed by a learned potential and then loosely by DFT, which in a few left the potential's cell as it was.", "The states at the Fermi level are averaged over about 0.1 eV.", "A label such as Ho1 counts that element's sites, in the structure's order.", "Our list of phases has no other structure of this formula, so none was compared.", "Ho is calculated as trivalent, with its 4f electrons held in the core, so their moment and levels are left out. Its PAW file is pslibrary's, regenerated with an added f projector that was set by agreement with VASP."], "values": {"formation_energy_eV_per_atom": -0.668, "energy_above_hull_meV_per_atom": 4, "band_gap_eV": 0.0, "states_at_fermi_level_per_eV_per_atom": 0.55, "unenhanced_sommerfeld_coefficient_mJ_per_K2_per_mol_of_atoms": 1.29, "density_g_per_cm3": 9.76, "volume_Å3_per_atom": 24.91, "magnetic_order_without_4f_moments": "none", "dimensions_of_bonding": 3, "is_polar": true, "nearest_neighbours_Å": {"Ho–Rh": 2.76}, "neighbours": {"Ho1": "3 Rh at 2.76 Å and 12 Ho at 3.49 to 3.80 Å", "Ho2": "3 Rh at 2.84 Å and 11 Ho at 3.60 to 3.74 Å [1 more Rh at 3.69 Å]", "Ho3": "4 Rh (2 at 2.79 and 2 at 3.42 Å, the nearest two 97° apart) and 11 Ho at 3.36 to 3.80 Å", "Rh": "8 Ho (6 at 2.76 to 2.84 and 2 at 3.42 Å)"}, "lowest_mixture_of_other_formulas": [{"formula": "Ho5Rh2", "space_group": "C2/c", "share_of_atoms": 0.84, "formation_energy_eV_per_atom": -0.644, "structure_is_by_analogy": true}, {"formula": "Ho5Rh3", "space_group": "P4/ncc", "share_of_atoms": 0.16, "formation_energy_eV_per_atom": -0.815, "structure_is_by_analogy": true}], "energy_above_that_mixture_meV_per_atom": 4}, "structure": {"cell": {"a": 9.69, "c": 6.126}, "sites": [["Ho", "2b", "1/3", "2/3", 0], ["Ho", "6c", 0.1237, 0.8763, 0.2057], ["Ho", "6c", 0.4586, 0.5414, 0.5165], ["Rh", "6c", 0.1898, 0.8102, 0.7797]], "relaxed_in": "r²SCAN", "before_relaxation": {"source": "a calculated one from the Materials Project", "space_group": "P6_3mc", "cell": {"a": 9.703, "c": 6.137}, "sites": [["Ho", "2b", "1/3", "2/3", 0], ["Ho", "6c", 0.1238, 0.8762, 0.206], ["Ho", "6c", 0.4587, 0.5413, 0.5162], ["Rh", "6c", 0.1896, 0.8104, 0.7796]]}}, "notes_on_the_results": {"notes": ["The formation energy is relative to hcp Ho (with weak ferromagnetic 5d moments in r²SCAN; another order or stacking of that metal may lie slightly lower) and fcc Rh.", "The relaxed crystal is itself among the listed phases, one from the Materials Project, and the Materials Project or the COD lists a sample in its space group.", "Formation energies here have false steps from one lanthanide to the next. The energy above the hull mostly cancels these steps. These calculations overstate the lanthanides' contraction.", "No lower state came from starting with parallel or opposed spins.", "In r²SCAN the crystal came out without moments, but a metal with much Ho can have a lower state with weak 5d moments, as the element has. Its formation energy, and any height above the hull, would then be slightly too high."]}, "run_times": {"relaxation_and_ground_state": ["The learned potential PET-OMat, first guess at the structure, which DFT may not use (20 atoms): 8 s on 4 vCPUs (Intel Xeon).", "Our DFT code, r²SCAN single point, 2 runs (20 atoms): 25 s (96 k-points, light settings) and 2.5 min (36 k-points, spin-polarised) on 4 vCPUs (AMD EPYC).", "Our DFT code, r²SCAN single point, 9 runs (20 atoms): from 23 s to 1.8 min (both of those: 96 k-points, spin-polarised, light settings) on 16 vCPUs (AMD EPYC), summing to 6.8 min.", "Our DFT code, r²SCAN relaxation (20 atoms, 96 k-points, 5 steps): 22 s on 16 vCPUs (AMD EPYC).", "Our DFT code, r²SCAN single point with band energies (20 atoms, 112 k-points, bands at 72 k-points): 38 s on 16 vCPUs (AMD EPYC).", "Together these used 2.3 vCPU-hours."]}}